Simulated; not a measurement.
{"formula": "Au2TiTe3", "space_group": "C2/m", "property": "surface energy and work function", "of": {"face": "(1 0 0)", "termination": "Au, with Te at 0.60 Å beneath it as cut"}, "method": {"name": "r²SCAN+rVV10 on a slab", "program": "dft", "known_error": "In our r²SCAN tests, work functions were 0.2 eV too low on average and up to 0.7 (37 faces of 16 crystals), and five elements' mean surface energies within 21% of measurement; compounds' are untested."}, "notes": ["The surface stress is rough: in our test on one face of a metal, it went from 0.8 to 1.9 N/m with the mesh and the thickness.", "The cut breaks 6.6 Au–Te (2.93 Å) and 3.3 Au–Au (2.85 Å) bonds per nm², for the two new faces together.", "The slab is bare and stoichiometric. A learned potential (PET-OMat) chose its cut and starting positions, from which r²SCAN+rVV10 relaxed it. A reconstruction may have been missed, and no other thickness was tried.", "The values leave out spin–orbit coupling.", "The remaining notes are on the crystal's structure and ground state.", "Without spin–orbit coupling, a narrow gap in r²SCAN+rVV10 of a compound of Sb, Te, Hg or Tl can be too wide as well as too narrow."], "caution": "Some of these results are doubtful; see the notes after them.", "structure": {"cell": {"a": 20.279, "b": 4.127, "c": 7.337, "beta": 94.14}, "sites": [["Au", "4i", 0.0457, 0, 0.1565], ["Au", "4i", 0.2947, 0, 0.5498], ["Ti", "4i", 0.3538, 0, 0.9318], ["Te", "4i", 0.0983, 0, 0.8307], ["Te", "4i", 0.2437, 0, 0.1884], ["Te", "4i", 0.4244, 0, 0.6203]], "relaxed_in": "r²SCAN+rVV10", "starting_structure": "a guess, made by putting other elements into another crystal's structure, and relaxing or resizing it with learned potentials", "slab": {"atoms": 24, "thickness_A": 20.2, "surface_cell": {"a": 4.13, "b": 7.34, "gamma": 90.0}}}, "values": {"surface_energy_J_per_m2": 0.33, "work_function_eV": 4.63, "tensile_surface_stress_averaged_over_directions_N_per_m": -0.1, "outer_atoms_move_out_from_slab_middle_A": {"Au": -0.49}}, "ground_state": {"method": "r²SCAN+rVV10", "program": "dft", "energy_above_hull_meV_per_atom": 67, "magnetic_order": "none"}, "notes_on_the_results": {"notes": ["The slab has a gap of 0.20 eV, at whose middle the Fermi level is taken.", "The atoms of so soft a crystal can stay where the learned potential left them, with forces under the limit, so the outer atoms' moves are unsure."]}, "run_times": {"this_property": ["The learned potential PET-OMat, first guess at the structure, which DFT may not use (12 atoms): 10 s on 4 vCPUs (AMD EPYC).", "The learned potential PET-OMat, screening and relaxations of candidate slabs, 3 runs (at most 128 atoms): from 53 s (1 face) to 6.5 min (14 faces) on 16 vCPUs, summing to 8.5 min.", "r²SCAN+rVV10 relaxation in a fixed cell, 3 runs (cell with vacuum): from 41 s (24 atoms, 45 k-points, 6 steps) to 3.8 min (72 atoms, 10 k-points, 10 steps) on 16 vCPUs (Intel Xeon), summing to 5.8 min.", "r²SCAN+rVV10 single point, 6 runs: from 75 s (12 atoms, 784 k-points) to 2.5 min (24 atoms, 70 k-points, cell with vacuum) on 16 vCPUs (Intel Xeon), summing to 10 min.", "r²SCAN+rVV10 single point with band energies, 3 runs (cell with vacuum): from 64 s (24 atoms, 112 k-points, bands at 26 k-points) to 8.3 min (72 atoms, 24 k-points, bands at 11 k-points) on 16 vCPUs (Intel Xeon), summing to 12 min.", "Together these used 9.8 vCPU-hours.", "These runs were for 3 cuts of its faces together."]}}